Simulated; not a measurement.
{"formula": "YZr4Rh5", "space_group": "P4/mmm", "property": "relaxed structure and formation energy", "method": {"name": "r²SCAN", "program": "dft", "known_error": "On alloys and other crystals with few anions or none in our tests, it missed measured formation enthalpies by 0.05 eV per atom and volumes by 1.5% on average. Its competing phases and elements may have used any of our builds. Put on one zero, their energies agreed within 0.13 meV per atom in nine of ten, but about one magnetic run in fifty ended in another state."}, "notes": ["A learned potential took the relaxation's first steps, and DFT finished it. No distortion of lower symmetry was looked for, except any that an order of spins or orbitals brings, so the crystal may be unstable against one.", "The hull is built from a list of measured and predicted phases of these elements, in the same method. Most of those were relaxed by a learned potential and then loosely by DFT, which in a few left the potential's cell as it was.", "In our tests the cohesive energies of 22 transition metals missed by 0.4 eV per atom on average, and a compound carries its elements' errors in proportion.", "The states at the Fermi level are averaged over about 0.1 eV.", "A label such as Zr1 counts that element's sites, in the structure's order.", "The formation energy is relative to hcp Y (ferromagnetic in r²SCAN, unlike the real metal; the moments lower that metal by about 40 meV per Y atom), ω-Zr (lower in r²SCAN than its usual form) and fcc Rh.", "Our list of phases has no other structure of this formula, so none was compared."], "structure": {"cell": {"a": 3.28, "c": 16.949}, "sites": [["Y", "1a", 0, 0, 0], ["Zr", "2g", 0, 0, 0.2078], ["Zr", "2g", 0, 0, 0.4036], ["Rh", "1d", 0.5, 0.5, 0.5], ["Rh", "2h", 0.5, 0.5, 0.1208], ["Rh", "2h", 0.5, 0.5, 0.3084]], "relaxed_in": "r²SCAN", "before_relaxation": {"source": "a calculated one from the Alexandria database", "space_group": "P4/mmm", "cell": {"a": 3.325, "c": 16.723}, "sites": [["Y", "1a", 0, 0, 0], ["Zr", "2g", 0, 0, 0.2056], ["Zr", "2g", 0, 0, 0.4026], ["Rh", "1d", 0.5, 0.5, 0.5], ["Rh", "2h", 0.5, 0.5, 0.1156], ["Rh", "2h", 0.5, 0.5, 0.3055]]}}, "values": {"formation_energy_eV_per_atom": -0.826, "energy_above_hull_meV_per_atom": 45, "cohesive_energy_eV_per_atom": 6.23, "band_gap_eV": 0.0, "states_at_fermi_level_per_eV_per_atom": 0.72, "unenhanced_sommerfeld_coefficient_mJ_per_K2_per_mol_of_atoms": 1.69, "density_g_per_cm3": 8.82, "volume_Å3_per_atom": 18.24, "magnetic_order": "none", "dimensions_of_bonding": 3, "is_polar": false, "nearest_neighbours_Å": {"Zr–Rh": 2.75, "Y–Rh": 3.09}, "neighbours": {"Y": "8 Rh at 3.09 Å, 4 Y at 3.28 Å and 2 Zr at 3.52 Å", "Zr1": "8 Rh (4 at 2.75 and 4 at 2.88 Å), 5 Zr (4 at 3.28 and 1 at 3.32 Å) and 1 Y at 3.52 Å", "Zr2": "8 Rh (4 at 2.83 and 4 at 2.84 Å) and 6 Zr (1 at 3.27, 4 at 3.28 and 1 at 3.32 Å)", "Rh1": "8 Zr at 2.84 Å and 6 Rh (2 at 3.25 and 4 at 3.28 Å)", "Rh2": "4 Zr at 2.75 Å, 4 Y at 3.09 Å and 5 Rh (1 at 3.18 and 4 at 3.28 Å)", "Rh3": "8 Zr (4 at 2.83 and 4 at 2.88 Å) and 6 Rh (1 at 3.18, 1 at 3.25 and 4 at 3.28 Å)"}, "lowest_mixture_of_other_formulas": [{"formula": "ZrRh", "space_group": "Pnma", "share_of_atoms": 0.8, "formation_energy_eV_per_atom": -0.871, "structure_is_from": "the Materials Project"}, {"formula": "YRh", "space_group": "Pm-3m", "share_of_atoms": 0.2, "formation_energy_eV_per_atom": -0.874, "structure_is_from": "the Materials Project"}], "energy_above_that_mixture_meV_per_atom": 45}, "notes_on_the_results": {"notes": ["No lower state came from starting with parallel or opposed spins."]}, "run_times": {"relaxation_and_ground_state": ["The learned potential PET-MAD, first guess at the structure, which DFT may not use (10 atoms): 12 s on 4 vCPUs (AMD EPYC).", "r²SCAN single point, 19 runs (10 atoms): from 8 s (256 k-points, light settings) to 28 s (256 k-points, spin-polarised, light settings) on 4 vCPUs (AMD EPYC), summing to 6.0 min.", "r²SCAN single point, 2 runs (20 atoms, 128 k-points, spin-polarised, light settings): 14 to 19 s each on 16 vCPUs (AMD EPYC).", "r²SCAN relaxation, 2 runs (10 atoms): 12 s (484 k-points, 4 steps) and 13 s (256 k-points, 6 steps) on 16 vCPUs (AMD EPYC).", "r²SCAN single point with band energies (10 atoms, 288 k-points, bands at 141 k-points): 15 s on 16 vCPUs (AMD EPYC).", "Together these used 44 vCPU-minutes."]}}